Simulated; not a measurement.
{"formula": "Cr2Pt9Au", "space_group": "P4/mmm", "property": "magnetocrystalline anisotropy and orbital moments", "method": {"name": "r²SCAN with spin–orbit coupling, in the projected form, by second variation, summed by tetrahedra", "program": "dft", "known_error": "On 20 ferromagnetic metals in our tests, given their measured structures and orders, it had the measured easy direction for 16 and the anisotropy constant within a factor of two for 10, but another order can reverse its sign. r²SCAN has no unique form for spins that can tilt. On 60 random magnets with small cells, in the DFT code but with smearing, older PAW data and coarser k-meshes, the spin–orbit part in its multicollinear form, which we trust less, differed from the projected form's by a median of 21%, and had the other sign for 6. In the projected form, second variation came within 10% of self-consistent runs for 56 of the 58 of those that had both."}, "notes": ["In the calculated order, spins are opposed in all of the Cr–Cr pairs at 3.92 Å and in none at 5.55 Å. The real crystal's pattern can be another.", "With so heavy an element, second variation can be a third off a self-consistent result.", "The anisotropy is for 0 K, and includes the dipolar energy. We haven't tested the orbital moments against measurements.", "The remaining notes are on the crystal's structure and ground state.", "r²SCAN puts the magnetic metals Cr, Fe and Co too low in energy beside many of their compounds, so one that has been made can seem unstable, most of all where that element is among its competing phases.", "r²SCAN can give a metal moments that are too large, or that the real one lacks, and can choose the wrong order."], "structure": {"cell": {"a": 3.926, "c": 11.807}, "sites": [["Cr", "2g", 0, 0, 0.334], ["Pt", "1c", 0.5, 0.5, 0], ["Pt", "2e", 0, 0.5, 0.5], ["Pt", "2h", 0.5, 0.5, 0.3375], ["Pt", "4i", 0, 0.5, 0.1753], ["Au", "1a", 0, 0, 0]], "relaxed_in": "r²SCAN", "starting_structure": "a calculated one from the Alexandria database"}, "values": {"anisotropy_constant_MJ_per_m3": -1.68, "anisotropy_energy_meV_per_magnetic_atom": -0.95, "easy_plane_at_right_angles_to": "c", "direction_is_clear_of_the_k_point_error": true, "orbital_moments_μB": {"spins along c": {"Cr": 0.105}, "spins along [110]": {"Cr": 0.116}}}, "ground_state": {"method": "r²SCAN", "program": "dft", "energy_above_hull_meV_per_atom": 20, "magnetic_order": "antiferromagnetic"}, "notes_on_the_results": {"notes": ["Spin–orbit coupling is added to the collinear state by second variation. In r²SCAN the spin moments within atomic spheres are Cr ±3.13 μB.", "The spins lie in the plane at right angles to c. Along c they cost 0.95 meV per magnetic atom more, so K = −1.68 MJ/m³, to within about 0.12 from the k-points and how they are summed.", "In meV per magnetic atom, the energy along [110] less that along c is made of −0.98 from spin–orbit coupling in second variation with smearing, +0.02 from removing the smearing and +0.01 from the dipolar fields between the atoms (without a sample's shape). Half the change in each element's spin–orbit energy is Cr +0.06, Pt −1.00, Au −0.52. That splits what two elements cause together equally between them, and would add up to the first part if second order were exact. Here the shares add up to −1.46, which is far from it, so they are at best a rough guide to which element causes the anisotropy.", "Orbital moments are means over a site's atoms, projected on orthogonalised (Löwdin) atomic orbitals, in second variation, and positive where parallel to the atom's spin.", "The dipolar part is summed over the spin density of the run without spin–orbit coupling. It leaves out each atom's field on itself, taking an atom to be all the points that lie nearest to it.", "In its projected form, r²SCAN sees the spin density only along the direction that is being tested, so a tilt of the spins away from that direction has no exchange field.", "By the DFT code's own check, second variation's spin–orbit part may be off even in sign, through terms of higher order in the coupling or too coarse a k-mesh.", "The finest k-mesh has 3,456 points. The directions' energies are summed on it by tetrahedra, which have no smearing but converge more slowly with the k-mesh. The density, the spin and orbital moments and the elements' shares have a Gaussian smearing of 0.1 eV. The PAW data and the cutoff, of 627 eV, are the defaults of the DFT code."]}, "run_times": {"this_property": ["r²SCAN single point (24 atoms, 128 k-points, spin-polarised): 66 s on 8 vCPUs (Intel Xeon).", "NumPy and SciPy, dipolar sum over the spin density: 18 s on 8 vCPUs (Intel Xeon).", "r²SCAN single point with force-theorem magnetic anisotropy, continued from the converged state, 3 runs (24 atoms, 128 k-points, spin-polarised): from 2.9 min to 17 min (3,456-point k-mesh for the non-self-consistent bands) on 8 vCPUs (Intel Xeon), summing to 29 min.", "Together these used 4.1 vCPU-hours."]}}